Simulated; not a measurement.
{"formula": "Ca2Rh3GaGe4", "space_group": "P-4m2", "property": "Bader charges", "method": {"name": "r²SCAN, with Bader's analysis of the density", "program": "our DFT code", "known_error": "In our tests on over 100 crystals, our DFT code's and VASP's mean charges of an element differed by 0.01 e in the median, and by about 0.3 e at most, in perchlorates, where our DFT code's match a calculation with all the electrons."}, "notes": ["Sites are numbered by element in the order of the structure's list, and are given only where an element's atoms differ by 0.05 e or more.", "A Bader charge is not an oxidation state: in a salt it's usually smaller, and in an alloy it also counts how the atoms share the space.", "Our own script averages the atoms' charges, and gives any maximum of the density on a bond between two like atoms of a non-metal or metalloid to those atoms.", "Electrons between the atoms, as in an electride, count as an atom's unless the density has a maximum there."], "structure": {"cell": {"a": 4.156, "c": 10.532}, "sites": [["Ca", "2g", 0, 0.5, 0.2539], ["Rh", "1a", 0, 0, 0], ["Rh", "2g", 0, 0.5, 0.6248], ["Ga", "1b", 0.5, 0.5, 0], ["Ge", "1c", 0.5, 0.5, 0.5], ["Ge", "1d", 0, 0, 0.5], ["Ge", "2g", 0, 0.5, 0.858]], "relaxed_in": "r²SCAN", "starting_structure": "a calculated one from the Alexandria database"}, "values": {"mean_charges_e": {"Ca": 1.42, "Rh": -0.9, "Ga": 0.19, "Ge": -0.09}, "charges_of_unlike_sites_e": {"Rh1": -0.71, "Rh2": -0.99, "Ge1": 0.2, "Ge2": 0.19, "Ge3": -0.36}, "mean_basin_volumes_Å3": {"Ca": 13.5, "Rh": 21.6, "Ga": 16.5, "Ge": 18.4}}, "ground_state": {"method": "r²SCAN", "program": "our DFT code", "energy_above_hull_meV_per_atom": 115, "magnetic_order": "none"}, "run_times": {"this_property": ["Our DFT code, r²SCAN single point with Bader charges (10 atoms, 486 k-points): 73 s on 4 vCPUs (Intel Xeon)."]}}